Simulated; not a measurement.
{"film": "amorphous In–Ga–Zn oxide (In:Ga:Zn = 1:1:4)", "defect": "an oxygen vacancy", "series": "Oxygen vacancies in amorphous In–Ga–Zn oxide (In:Ga:Zn = 1:1:4), from site to site", "method": "Plane-wave PAW DFT in our DFT code, at the one k-point (¼, ¼, ¼) and at the film's own fixed lattice. r²SCAN found the structures, with the middle of a smooth cutoff at 330 eV in the searches and then at 540 eV. HSE06, DD-PBE0 and HISS are single points at those structures, at 510 eV. DD-PBE0 has 1/ε∞ = 0.272 of exact exchange, by the film's calculated ε∞, and HISS is a double range-separated hybrid. An even number of electrons was relaxed without spin, and then tested for a lower magnetic state in r²SCAN, but in the hybrids only at saddles with a narrow gap. \"HSE06, relaxed\" is no single point, but has each structure converged again in HSE06. At each charge DFT relaxed starting structures about the site, and for a full shell that stayed there a learned potential proposed more. The lowest form at the site was taken, which needn't be the lowest in the cell. Where hops were searched, it then settled, step by step, into any lower minimum that it reaches with its electrons kept, either over less than 0.2 eV or, if that minimum is no hop away, by a way no higher than its lowest hop. Values are for the settled form unless they say otherwise. A vacancy lies at that O site of the perfect film which is left over when all O are matched to those by the least movement, so it can move while trapped electrons stay on some of the same metals. An ionised one often settles at another site, and its main level then includes that move. Annealing, which wasn't done, would let an ionised one find lower sites and the glass close up further about it, and so raise its levels. A formation energy has the Fermi level at the conduction edge, counts O from ½O₂ and H from ½H₂ at rest, and has Kumagai and Oba's correction for a charge's images. A level (q/q′) is the Fermi level at which those charges tie. Levels are counted from the same method's conduction edge in the perfect cell, with its atoms at rest, so a negative one is in the gap and a positive one in the band. That edge is at Γ, from a 2×2×2 mesh. Electrons that spread over more than a quarter of the atoms are the band's, and give no value. Atoms' shares and charges, lengths and harmonic wavenumbers are r²SCAN's. A free energy adds the ideal gas and three modes for each atom that comes or goes, and no other change in the film's vibrations or edges. To see whether the glass itself had relaxed, each full shell's form was undone, with any missing O put back in the best of up to 25 holes. A form one hop away wasn't, and may include such a gain. It's the end of one of the lowest few hops, and others may end lower. In, Ga and Zn count as bonded to O within 2.65, 2.35 and 2.5 Å, and to H within 2.45, 2.2 and 2.25. A bond to O is broken or made if it passes that by 0.15 Å on both sides. Coordinates are in Å from the O, the vacant site, the H or the middle of two H.", "film's_making": "The film is modelled by 6 cubic, periodic and stoichiometric cells of 156 atoms, with no surface and no hydrogen of their own. A learned potential cooled each from a melt, at 10 K/ps from 1,900 to 700 K, at no pressure. 2 more of this film's cells were dropped for beginning to crystallise. r²SCAN relaxed the cells to zero pressure, though a cube keeps a shear stress of about 1 GPa, and aged them: it put a vacancy (neutral, and +2) or a proton at each O, or a hydride beside each metal atom, relaxed, undid that and relaxed again, and kept any form that was over 0.04 eV lower with no O–O or metal–metal bond. A wider search can still find lower ones. A sputtered or ALD film isn't made so, and its structure may differ.", "known_errors": "At 34 sites r²SCAN's search was repeated with twice the effort and another seed. Of their 60 forms, 49 kept their energy within 0.05 eV. Seven came out lower, by up to 0.4 eV (about 30% of r²SCAN's gap), and four higher, by up to 0.75. Forms in five compositions were relaxed again in cells eight times as large, in r²SCAN at the lower cutoff and with no new search. Some bare vacancies then gave their electrons to the band, and fell by 0.4 to 1.5 eV (30% of r²SCAN's gap or more), so the small cell can hold forms that a film wouldn't. They were all three neutral ones whose filled level lay within 0.3 eV of the conduction edge, three of 13 from there to 0.7, and seven of nine at +1 within 0.6, but none of 13 deeper forms. With electrons kept at the defect, 39 levels moved by 0.05 eV (root mean square; 4% of that gap), and 81 formation energies by 0.06, but 20 others, in which more than five atoms move over 0.5 Å, by 0.18 (15%). At the same structures, 16 r²SCAN levels differed in VASP by 0.04 eV, and 40 formation energies by 0.07 (root mean squares; 3 and 5% of the gap). From each method's conduction edge, 29 levels lay on average 0.57 eV higher in r²SCAN than in the RPA with G₀W₀'s edge, and 0.40 higher in HSE06 (19 and 14% of G₀W₀'s gap). DD-PBE0's and HISS's differed from the RPA's by 2 and 5% of it (root mean squares), though their gaps are 17% wider. Where the ionised vacancy barely stays at its site, how far it settles depends on the search. ", "lab_check": "We found no measured thermodynamic level or formation energy of this defect in an amorphous film, so those and their trends with composition are unchecked. In crystalline ZnO, each method makes the vacancy deep, with no stable +1 charge, as is observed. Its filled level's depth there was 32% (1.0 eV) less than its absorption peak's energy in HSE06, which misses our bar of 0.8 eV, and 9 to 11% less in DD-PBE0 and HISS. With no bar set, 53 neutral vacancies' filled levels in amorphous InGaZnO₄ were compared with the mean optical depths of states in two sorts of transistor, which were put down to vacancies only by comparison with DFT. On average HSE06's were 17 and 31% too shallow, DD-PBE0's 36 and 13% too deep, and HISS's within 15%. HSE06's gap of amorphous InGaZnO₄ is 21% under measured ones, and DD-PBE0's and HISS's are 8 to 9% over.", "cell": {"atoms": "In12 Ga12 Zn48 O84", "side_Å": 12.55, "film's_density_g/cm³": 5.7}, "site": "cell 5, site 97 (GaZn2), an O that was chosen at random, apart from its cell's others", "that_O_in_the_perfect_film": {"its_metals_(and_how_many_O_each_has)": "Ga at 1.83 Å (4 O), Zn at 1.94 Å (4 O), Zn at 1.96 Å (4 O)", "Bader_charge_e": -1.3, "electron's_potential_energy_over_the_mean_at_O_eV": 0.04, "atoms_within_3.5_Å_xyz": "O 0.00 0.00 0.00; Ga 0.88 1.38 -0.82; Zn -1.57 -0.54 -1.00; Zn 1.28 -0.96 1.13; O 0.44 2.90 0.18; O 2.16 0.89 1.83; O -0.78 -2.01 -2.11; O 0.17 1.80 -2.47; O 2.69 1.08 -0.97; Zn -1.42 2.59 0.88; O 2.24 -2.12 -0.22; Zn 1.25 -2.25 -1.95; O -2.95 -1.55 0.05; Zn 1.09 2.51 2.06; O -2.84 1.39 1.33; O -2.64 0.78 -2.08"}, "cell's_gap_eV": {"r²SCAN": 1.16, "HSE06": 2.33, "DD-PBE0": 3.24, "HISS": 3.21, "HSE06, relaxed": 2.36}, "calculated_static_permittivity_in_the_correction": 12.2, "charges": [{"charge": "+2", "starting_structures": "27, of which 4 went to another place or bonding", "film's_change": {"furthest_move": "O by 1.14 Å", "move_over_0.5_Å": "3 O and 1 Ga", "bonds_broken": "2 Zn–O", "bonds_made": "1 In–O, 1 Ga–O and 1 Zn–O"}, "atoms_within_3.5_Å_xyz": "Zn -1.84 -0.44 -0.90; Zn 1.63 -1.05 1.32; O -2.20 0.86 0.58; O -0.82 -1.85 -1.86; O 2.05 0.84 1.64; Ga 1.51 2.28 -1.07; O 2.14 -2.07 -0.17; Zn -1.40 2.57 0.87; O 0.43 3.03 0.22; Zn 1.17 -2.23 -1.91; O 0.33 1.97 -2.45; O 2.84 1.07 -1.07; Zn 1.07 2.47 2.06; O -3.05 -1.64 0.16", "formation_energy_eV": {"r²SCAN": 3.84, "HSE06": 4.14, "DD-PBE0": 4.95, "HISS": 5.12, "HSE06, relaxed": 4.2}, "of_which_the_images'_correction_in_r²SCAN_eV": 0.43, "a_lower_form_one_hop_away": {"hop": "the vacancy moves", "barrier_in_r²SCAN_eV": 0.65, "formation_energy_eV": {"r²SCAN": 3.44, "HSE06": 3.8, "DD-PBE0": 4.64, "HISS": 4.97}}}, {"charge": "+1", "starting_structures": "4, of which 1 gave electrons to the conduction band", "trapped_electrons": {"of_the_highest_filled_level": "Ga with 3 O has 29% (and gains 0.53 e), Zn with 4 O has 8% (and gains 0.08 e)", "closest_of_those_metals": "Ga–Zn at 3.07 Å, against 3.13 in the perfect film"}, "film's_change": {"furthest_move": "O by 1.02 Å", "move_over_0.5_Å": "2 O", "bonds_broken": "2 Zn–O", "bonds_made": "1 In–O and 1 Zn–O"}, "trapped_electrons'_Kohn–Sham_level_eV": {"r²SCAN": -0.76, "HSE06": -1.39, "DD-PBE0": -2.23, "HISS": -1.99, "HSE06, relaxed": -1.33}, "formation_energy_eV": {"r²SCAN": 4.41, "HSE06": 4.55, "DD-PBE0": 4.99, "HISS": 5.29, "HSE06, relaxed": 4.57}, "of_which_the_images'_correction_in_r²SCAN_eV": 0.13}, {"charge": "0", "starting_structures": "31, of which 6 gave electrons to the conduction band", "trapped_electrons": {"of_the_highest_filled_level": "Ga with 3 O has 21% (and gains 0.79 e), Zn with 3 O has 16% (and gains 0.36 e)", "closest_of_those_metals": "Ga–Zn at 2.56 Å, against 3.13 in the perfect film"}, "film's_change": {"furthest_move": "Ga by 0.34 Å"}, "atoms_within_3.5_Å_xyz": "Ga 0.63 1.14 -0.81; Zn -1.40 -0.41 -0.93; Zn 1.57 -1.07 1.20; O 0.39 2.78 0.19; O 2.54 0.99 -0.94; O 2.08 0.78 1.84; O -0.75 -1.96 -2.06; O 2.21 -2.16 -0.22; Zn -1.47 2.63 0.90; O 0.22 1.99 -2.47; O -2.85 -1.48 0.02; Zn 1.26 -2.25 -1.96; Zn 1.07 2.45 2.03; O -2.85 1.38 1.34; O -2.62 0.82 -2.09", "trapped_electrons'_Kohn–Sham_level_eV": {"r²SCAN": -0.93, "HSE06": -1.63, "DD-PBE0": -2.46, "HISS": -2.2, "HSE06, relaxed": -1.62}, "formation_energy_eV": {"r²SCAN": 4.04, "HSE06": 3.92, "DD-PBE0": 3.97, "HISS": 4.38, "HSE06, relaxed": 3.91}}], "level_(+2/0)_from_the_conduction_edge_eV": {"r²SCAN": 0.1, "HSE06": -0.11, "DD-PBE0": -0.49, "HISS": -0.37, "HSE06, relaxed": -0.14}, "that_level_with_the_lower_forms_one_hop_away_eV": {"r²SCAN": 0.3, "HSE06": 0.06, "DD-PBE0": -0.34, "HISS": -0.29}, "stable_charge_at_the_conduction_edge,_before_any_hop": {"r²SCAN": "+2", "HSE06": "0", "DD-PBE0": "0", "HISS": "0", "HSE06, relaxed": "0"}, "those_methods_agree_on_it": false, "levels_with_every_charge_at_the_chosen_site_eV": {"(+2/+1)": {"r²SCAN": 0.57, "HSE06": 0.41, "DD-PBE0": 0.05, "HISS": 0.17, "HSE06, relaxed": 0.37}, "(+1/0)": {"r²SCAN": -0.37, "HSE06": -0.64, "DD-PBE0": -1.02, "HISS": -0.91, "HSE06, relaxed": -0.66}}, "correlation_energy_U_there,_the_second_electron's_level_less_the_first's_eV": {"r²SCAN": -0.95, "HSE06": -1.05, "DD-PBE0": -1.07, "HISS": -1.08, "HSE06, relaxed": -1.03}, "notes": ["In HSE06, the other charge is the stable one after that hop."], "note_on_the_runs": "A run of rough relaxations has up to four, with the time of all and the steps of the longest.", "run_times": ["rough r²SCAN relaxations of a search, in our DFT code, 28 runs (155 to 156 atoms): 44 to 708 s each on 8 vCPUs (AMD EPYC, Intel Xeon).", "relaxations with a learned potential, and not DFT, 2 runs (155 atoms): 5 to 7 s each on one shared H100.", "r²SCAN relaxation and single point, in our DFT code, 3 runs (155 atoms): 208 to 493 s each on 8 vCPUs (AMD EPYC).", "single points in HSE06, DD-PBE0, HISS, with the search for lower states, in our DFT code, 4 runs (155 to 156 atoms): 47 to 143 s each on one H200.", "HSE06 relaxation and single point, in our DFT code, 4 runs (155 to 156 atoms): 18 to 39 s each on one H200.", "rough r²SCAN relaxations of a search, in our DFT code (155 atoms): 132 s on 4 vCPUs (AMD EPYC).", "the molecule O₂ in each method, in our DFT code (2 atoms): 50 s on one H200.", "r²SCAN force constants by finite differences, in our DFT code (156 atoms): 209 s on 8 vCPUs (AMD EPYC).", "r²SCAN relaxation and single point, in our DFT code (156 atoms): 14 s on one H200.", "single points in r²SCAN, HSE06, DD-PBE0, HISS, with the search for lower states, in our DFT code (156 atoms): 105 s on one H200.", "single points in HSE06, with the search for lower states, in our DFT code (156 atoms): 33 s on one H200."]}